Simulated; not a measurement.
{"material": "amorphous Al₀.₇Si₀.₃O₁.₆₅ on GaN", "family": "amorphous insulators on GaN and silicon carbide", "design": {"channel": "GaN", "host": "Al", "guest": "Si", "share": 0.3, "nitrogen": 0}, "what": "one cell of amorphous Al₀.₇Si₀.₃O₁.₆₅", "formula": "Al32O76Si14", "method": "Quenched from the melt with the learned potential PET-MAD, which also gave the vibrations, and relaxed with its cell in r²SCAN (our DFT code). The gap with vibrations is from one snapshot, so its difference from the gap at rest is noisy. A gap is at Γ. It passes over one filled level for every 20 anions, and up to as many empty ones that are spread over fewer than ten atoms. Our DFT code is version 0.2.0, and VASP is version 6.6.1, in our patched build r10. PET-MAD gives forces in two ways, as the gradient of its energy and by a quicker direct prediction, which needn't agree with it. This cell was quenched with the gradient, and the glasses in the method's own check against measurements with the direct forces. The optical permittivity is from r²SCAN in VASP.", "check_against_measurements": {"summary": "Barriers for holes were compared with 18 photoemission values from three groups, mostly of simple oxides on GaN. A change of insulator within one group's values was 0.63 eV off, against 1.03 eV for predicting no change, but among the metal oxides alone it was hardly better than predicting no change. Barriers for electrons failed the same check (1.6 eV off, no better than no change), and oxynitrides, the interface's own dipole and the other properties are unchecked.", "properties": {"barrier for holes": {"bar": "missed, with an error in a change of 0.63 eV, where 0.5 was allowed and predicting no change gives 1.03", "least_change_taken_as_resolved": "0.65 eV"}}, "failed": {"barrier for electrons": "an error in a change of 1.63 eV, against a bar of 0.50 and 1.60 for predicting no change"}}, "known_limit": "Against 12 measured cases on GaN and SiC, ten of this method's conduction edges were within about 0.8 eV, as often high as low. MgO's was about 3 eV too low, and that of an oxide of Al and Ti 1.5 eV too high. So a change in the barrier for electrons between insulators was no better than predicting none.", "caveats": ["By our own rule, a cell is partly crystallised if its cations' strongest Bragg peak is over half a perfect crystal's. Glassy ones have 0.15 to 0.4 of it, and some lie between.", "The hybrid's gaps of these glasses can miss those of real films by about 2 eV either way. Silica's is 9.9 eV against a measured 8.9 (Afanas'ev and Stesmans, 2000), and MgO's barriers on GaN are 2.3 eV for holes and 0.1 for electrons, against a measured 1.2 and 2.8 (Supardan and colleagues, 2019)."], "quench_ps": 13.8, "partly_crystallised": false, "density_g_cm3": 2.53, "optical_permittivity_zz": 2.377, "gap_ev": {"r2scan": 4.867, "hse06": 5.927, "dielectric_dependent_pbe0": 8.395, "dielectric_dependent_pbe0_with_vibrations": 8.045}, "cations": {"Al": {"anions_around": 4.5, "median_bond_angstrom": 1.804}, "Si": {"anions_around": 4.0, "median_bond_angstrom": 1.622}}, "largest_force_left_ev_angstrom": 0.014, "structure_from_learned_potential": {"lattice_angstrom": [[11.848, 0.0, 0.0], [0.0, 11.848, 0.0], [0.0, 0.0, 11.848]], "sites_fractional": [["Al", 0.7048, 0.5455, 0.5377], ["O", 0.095, 0.0857, 0.3579], ["O", 0.4869, 0.5093, 0.8442], ["O", 0.1717, 0.7428, 0.2712], ["Si", 0.5373, 0.0784, 0.7838], ["Al", 0.5485, 0.7599, 0.5587], ["O", 0.0706, 0.8852, 0.7217], ["Si", 0.7611, 0.9543, 0.3884], ["Al", 0.161, 0.0581, 0.8598], ["Al", 0.6544, 0.7091, 0.3762], ["Si", 0.5436, 0.7222, 0.1444], ["O", 0.0677, 0.8766, 0.4406], ["O", 0.0387, 0.3117, 0.8103], ["O", 0.6061, 0.2227, 0.4749], ["O", 0.6464, 0.5044, 0.6688], ["Al", 0.7331, 0.2451, 0.8114], ["Al", 0.9484, 0.646, 0.8935], ["O", 0.2771, 0.3832, 0.7884], ["Al", 0.8903, 0.5733, 0.3217], ["Si", 0.334, 0.4126, 0.6618], ["O", 0.9176, 0.5167, 0.8395], ["Si", 0.3589, 0.0526, 0.1654], ["O", 0.2959, 0.1402, 0.2423], ["O", 0.9735, 0.6514, 0.4431], ["O", 0.1991, 0.7507, 0.0621], ["O", 0.8371, 0.2252, 0.495], ["O", 0.6128, 0.7325, 0.8699], ["O", 0.9504, 0.4365, 0.3667], ["O", 0.141, 0.133, 0.7355], ["O", 0.2831, 0.9393, 0.1365], ["O", 0.4989, 0.9528, 0.8057], ["O", 0.746, 0.4024, 0.4698], ["O", 0.6592, 0.0925, 0.0901], ["Al", 0.8612, 0.7329, 0.5], ["O", 0.7628, 0.9344, 0.9436], ["O", 0.47, 0.0414, 0.4612], ["O", 0.1571, 0.3098, 0.3458], ["O", 0.7718, 0.6124, 0.4054], ["O", 0.7022, 0.9876, 0.2662], ["Al", 0.2528, 0.7011, 0.9162], ["Si", 0.565, 0.4359, 0.7479], ["O", 0.8653, 0.8464, 0.6158], ["O", 0.9824, 0.6349, 0.0402], ["Si", 0.1029, 0.7556, 0.7385], ["Al", 0.1799, 0.2643, 0.7916], ["Al", 0.0373, 0.5689, 0.5468], ["O", 0.1141, 0.5295, 0.2121], ["Al", 0.9571, 0.9532, 0.6624], ["Al", 0.3558, 0.4462, 0.9089], ["Si", 0.869, 0.6387, 0.1238], ["O", 0.6345, 0.6949, 0.2384], ["O", 0.0783, 0.179, 0.1435], ["O", 0.7654, 0.8193, 0.4123], ["O", 0.9426, 0.4645, 0.6056], ["Al", 0.2937, 0.8052, 0.2128], ["O", 0.9853, 0.044, 0.5455], ["O", 0.8728, 0.0947, 0.1081], ["Al", 0.906, 0.3693, 0.4932], ["Al", 0.446, 0.9281, 0.3731], ["O", 0.8387, 0.7427, 0.8381], ["O", 0.4245, 0.7517, 0.2022], ["O", 0.7418, 0.2298, 0.2979], ["O", 0.4646, 0.3803, 0.6703], ["Al", 0.5094, 0.8103, 0.7852], ["Al", 0.7487, 0.0744, 0.9669], ["O", 0.051, 0.9565, 0.0994], ["Al", 0.1889, 0.8014, 0.4083], ["Al", 0.1708, 0.8978, 0.0429], ["O", 0.2654, 0.3233, 0.5876], ["O", 0.5283, 0.618, 0.0602], ["O", 0.5885, 0.6346, 0.493], ["O", 0.6583, 0.115, 0.8417], ["Si", 0.3088, 0.6836, 0.63], ["O", 0.9441, 0.6962, 0.2297], ["Si", 0.3751, 0.1976, 0.9492], ["O", 0.3189, 0.5467, 0.6379], ["Al", 0.7325, 0.7932, 0.9467], ["Al", 0.6005, 0.9684, 0.151], ["O", 0.2823, 0.562, 0.9444], ["Si", 0.7236, 0.2701, 0.4268], ["O", 0.1353, 0.4804, 0.4731], ["O", 0.0274, 0.2771, 0.5483], ["O", 0.7936, 0.6505, 0.6069], ["Al", 0.0965, 0.4474, 0.3248], ["O", 0.8883, 0.9964, 0.362], ["Al", 0.7612, 0.1212, 0.202], ["Al", 0.9309, 0.1739, 0.6032], ["O", 0.0507, 0.6653, 0.6547], ["Al", 0.1543, 0.331, 0.4959], ["O", 0.0298, 0.1001, 0.9377], ["Al", 0.9365, 0.4108, 0.7477], ["O", 0.4016, 0.7418, 0.8815], ["O", 0.472, 0.9954, 0.2293], ["O", 0.4037, 0.1065, 0.048], ["O", 0.3092, 0.8774, 0.3549], ["Al", 0.505, 0.6405, 0.9221], ["O", 0.7787, 0.7061, 0.053], ["O", 0.9132, 0.0834, 0.7286], ["Al", 0.7723, 0.7591, 0.7046], ["O", 0.5429, 0.8267, 0.4245], ["O", 0.3925, 0.3266, 0.9832], ["O", 0.4439, 0.1637, 0.8359], ["O", 0.6947, 0.0218, 0.4871], ["Si", 0.0156, 0.999, 0.4181], ["O", 0.4311, 0.7475, 0.6491], ["O", 0.2407, 0.7323, 0.7407], ["O", 0.0856, 0.7121, 0.8679], ["Al", 0.157, 0.1803, 0.2672], ["O", 0.589, 0.8411, 0.0817], ["O", 0.5617, 0.1057, 0.6524], ["Al", 0.9523, 0.184, 0.8374], ["O", 0.8494, 0.2844, 0.7195], ["O", 0.6309, 0.8087, 0.6724], ["O", 0.2096, 0.9328, 0.909], ["Si", 0.0075, 0.0837, 0.0792], ["O", 0.8269, 0.1989, 0.9189], ["Si", 0.5786, 0.0946, 0.5183], ["Al", 0.0882, 0.6653, 0.1658], ["O", 0.2412, 0.1842, 0.9118], ["O", 0.6313, 0.3441, 0.8195], ["O", 0.8313, 0.5279, 0.1894], ["O", 0.2452, 0.7204, 0.5181]]}, "structure_after_r2scan": {"lattice_angstrom": [[11.822, 0.022, 0.227], [0.022, 11.609, -0.243], [0.227, -0.243, 11.833]], "sites_fractional": [["Al", 0.7006, 0.5507, 0.5441], ["O", 0.1049, 0.0808, 0.3522], ["O", 0.4781, 0.4968, 0.8447], ["O", 0.1764, 0.7395, 0.2723], ["Si", 0.5418, 0.0725, 0.7877], ["Al", 0.5434, 0.7684, 0.5584], ["O", 0.0704, 0.9085, 0.7344], ["Si", 0.7693, 0.9537, 0.3759], ["Al", 0.1415, 0.0352, 0.8436], ["Al", 0.6537, 0.7034, 0.3745], ["Si", 0.5438, 0.6976, 0.1461], ["O", 0.0777, 0.8768, 0.4473], ["O", 0.0351, 0.3282, 0.8275], ["O", 0.6112, 0.2289, 0.5026], ["O", 0.6345, 0.5174, 0.6747], ["Al", 0.7406, 0.2407, 0.8045], ["Al", 0.927, 0.665, 0.9091], ["O", 0.2738, 0.3747, 0.7814], ["Al", 0.8935, 0.5687, 0.321], ["Si", 0.3344, 0.4074, 0.6561], ["O", 0.8977, 0.5369, 0.8405], ["Si", 0.371, 0.0483, 0.1568], ["O", 0.3092, 0.1403, 0.2392], ["O", 0.974, 0.6524, 0.442], ["O", 0.1991, 0.7503, 0.0626], ["O", 0.8424, 0.2276, 0.4985], ["O", 0.6115, 0.7264, 0.8693], ["O", 0.9535, 0.4333, 0.3677], ["O", 0.1042, 0.14, 0.743], ["O", 0.2853, 0.9376, 0.134], ["O", 0.5, 0.9508, 0.8274], ["O", 0.7508, 0.4086, 0.4859], ["O", 0.6537, 0.1161, 0.0995], ["Al", 0.8561, 0.7337, 0.496], ["O", 0.7285, 0.9424, 0.9942], ["O", 0.4774, 0.0507, 0.4485], ["O", 0.1631, 0.3091, 0.3418], ["O", 0.7728, 0.6112, 0.406], ["O", 0.7147, 0.9868, 0.2545], ["Al", 0.253, 0.7049, 0.9148], ["Si", 0.5607, 0.4295, 0.742], ["O", 0.864, 0.8515, 0.6115], ["O", 0.0002, 0.618, 0.0404], ["Si", 0.0945, 0.7697, 0.7494], ["Al", 0.17, 0.2644, 0.8021], ["Al", 0.0382, 0.5796, 0.5486], ["O", 0.1203, 0.5239, 0.2113], ["Al", 0.9541, 0.9593, 0.6587], ["Al", 0.3432, 0.4415, 0.9065], ["Si", 0.884, 0.6256, 0.1213], ["O", 0.626, 0.6632, 0.2412], ["O", 0.0877, 0.1766, 0.1402], ["O", 0.7656, 0.8175, 0.4029], ["O", 0.9499, 0.4736, 0.6129], ["Al", 0.2951, 0.8039, 0.208], ["O", 0.99, 0.0493, 0.5454], ["O", 0.8712, 0.1091, 0.1105], ["Al", 0.9123, 0.374, 0.4995], ["Al", 0.4545, 0.9312, 0.3608], ["O", 0.8267, 0.7744, 0.8399], ["O", 0.4219, 0.7384, 0.1932], ["O", 0.7366, 0.2383, 0.3113], ["O", 0.4649, 0.3736, 0.6609], ["Al", 0.5089, 0.8071, 0.7896], ["Al", 0.7449, 0.0913, 0.9754], ["O", 0.044, 0.9547, 0.1003], ["Al", 0.1992, 0.7996, 0.41], ["Al", 0.17, 0.8996, 0.0451], ["O", 0.2734, 0.3208, 0.5716], ["O", 0.5317, 0.5962, 0.0519], ["O", 0.5866, 0.6371, 0.4954], ["O", 0.6643, 0.1094, 0.8418], ["Si", 0.3061, 0.6852, 0.6356], ["O", 0.9466, 0.693, 0.2291], ["Si", 0.3657, 0.1898, 0.9414], ["O", 0.3178, 0.5462, 0.6433], ["Al", 0.7188, 0.7908, 0.9601], ["Al", 0.6268, 0.9606, 0.1259], ["O", 0.2661, 0.5609, 0.9359], ["Si", 0.726, 0.2742, 0.4432], ["O", 0.1379, 0.4858, 0.4726], ["O", 0.0323, 0.2814, 0.5481], ["O", 0.7916, 0.6551, 0.6085], ["Al", 0.1015, 0.4468, 0.3251], ["O", 0.9, 0.9893, 0.3594], ["Al", 0.7547, 0.1349, 0.2055], ["Al", 0.9329, 0.1812, 0.6073], ["O", 0.0486, 0.6874, 0.6522], ["Al", 0.1589, 0.3333, 0.4912], ["O", 0.0212, 0.0923, 0.9375], ["Al", 0.9373, 0.4238, 0.7561], ["O", 0.4019, 0.7357, 0.8841], ["O", 0.4842, 0.9856, 0.2105], ["O", 0.4022, 0.0995, 0.0347], ["O", 0.317, 0.878, 0.3508], ["Al", 0.5045, 0.6316, 0.919], ["O", 0.8095, 0.6934, 0.0303], ["O", 0.8948, 0.0857, 0.7282], ["Al", 0.7674, 0.7699, 0.7059], ["O", 0.5429, 0.8272, 0.4212], ["O", 0.3657, 0.3223, 0.9838], ["O", 0.4494, 0.169, 0.8308], ["O", 0.7004, 0.0258, 0.4763], ["Si", 0.024, 0.9976, 0.4171], ["O", 0.4264, 0.7532, 0.6546], ["O", 0.232, 0.7347, 0.7506], ["O", 0.061, 0.7333, 0.8747], ["Al", 0.1668, 0.1764, 0.2619], ["O", 0.606, 0.8112, 0.0871], ["O", 0.5624, 0.0774, 0.6524], ["Al", 0.9586, 0.1855, 0.8361], ["O", 0.8589, 0.2914, 0.718], ["O", 0.6257, 0.815, 0.6735], ["O", 0.2081, 0.9244, 0.9077], ["Si", 0.0056, 0.0855, 0.08], ["O", 0.8271, 0.2074, 0.9181], ["Si", 0.5821, 0.0932, 0.5188], ["Al", 0.0961, 0.6595, 0.1628], ["O", 0.2377, 0.1649, 0.8937], ["O", 0.6326, 0.3347, 0.8001], ["O", 0.8359, 0.5195, 0.1878], ["O", 0.2509, 0.7228, 0.5225]]}, "run_times": ["r²SCAN and HSE06 on the channel's crystal in our DFT code (4 atoms): 11 s on 16 vCPUs (Intel Xeon).", "melt and quench of the insulator on the channel with PET-MAD, 10 runs (304 atoms): 1,506 to 1,748 s each on 16 vCPUs (AMD EPYC).", "r²SCAN relaxation of the stack in our DFT code, 10 runs (394 atoms): 277 to 868 s each on 16 vCPUs (AMD EPYC, Intel Xeon).", "melt, quench and vibrations of the glass with PET-MAD, on its energy's gradient, 6 runs (122 atoms): 3,114 to 6,176 s each on 4 vCPUs (AMD EPYC, Intel Xeon).", "r²SCAN relaxation of the glass in our DFT code, 6 runs (122 atoms): 150 to 490 s each on 16 vCPUs (AMD EPYC, Intel Xeon).", "levels of the glass in our DFT code, once with HSE06 and twice with dielectric-dependent PBE0, 6 runs (122 atoms): 171 to 415 s each on 16 vCPUs (AMD EPYC, Intel Xeon)."]}